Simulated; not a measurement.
{"formula": "K4Tl3Cl8", "space_group": "C2/m", "property": "orbital make-up of the electronic states", "method": {"name": "r²SCAN+rVV10, with Löwdin's projections of the states", "program": "our DFT code", "known_error": "In our tests on 61 crystals, our DFT code and VASP agreed within 0.05 eV on a centre and 1 point on a share nine times in ten, but another choice of orbitals often changes a share by 10 to 60% of itself, and typically moves a centre by 0.1 eV, or by 0.3 for an early metal's d and 0.7 for a metal's p."}, "notes": ["Our DFT code projects the states on free atoms' orbitals, made orthogonal by Löwdin's method, and our own script averages over energy, so counts and shares are approximate.", "A shell's centre is the mean energy of the middle 80% of its filled states, over all its element's atoms, and its marks are the means around their 10% and 90% points. Its count includes its share of the bonds, so a formally empty shell has one too.", "Energies are from the Fermi level, and states are counted down to −17 eV. A shell may have gaps between its marks, so its centre is a mean and needn't be a level. Weight in a distant band can pull a mark far out, and the centre too.", "Densities of states are of both spins, and are converged to about 5%, except beside narrow peaks and in dips. Those at the Fermi level are averaged over about 0.1 eV, so beside a steep edge they take in its tail.", "The empty d shell of K isn't projected on, though those of Ca, Sr and Ba are. So the other atoms' figures take in part of that weight, and can read up to about a fifth higher than they would beside one of those three.", "The rest of the states lies in shells that aren't named, such as most elements' outer s, or in no orbital, as between the atoms. Most metals' empty p shells aren't projected on, so their neighbours' counts and shares take in part of that weight.", "These states are calculated without spin–orbit coupling, which would split Tl 6p."], "structure": {"cell": {"a": 12.171, "b": 12.267, "c": 8.667, "beta": 134.06}, "sites": [["K", "2a", 0, 0, 0], ["K", "2d", 0, 0.5, 0.5], ["K", "4e", 0.25, 0.25, 0], ["Tl", "2b", 0, 0.5, 0], ["Tl", "4f", 0.25, 0.25, 0.5], ["Cl", "4g", 0, 0.2471, 0], ["Cl", "4h", 0, 0.2507, 0.5], ["Cl", "4i", 0.2471, 0, 0.4967], ["Cl", "4i", 0.2586, 0, 0.0162]], "relaxed_in": "r²SCAN+rVV10", "starting_structure": "a calculated one from the Alexandria database"}, "values": {"filled_shells": {"K 3p": {"electrons_per_atom": 6.0, "centre_eV": -11.89, "lower_mark_eV": -12.0, "upper_mark_eV": -11.7}, "Tl 6s": {"electrons_per_atom": 1.8, "centre_eV": -3.48, "lower_mark_eV": -5.1, "upper_mark_eV": -0.2}, "Tl 6p": {"electrons_per_atom": 0.9, "centre_eV": null, "lower_mark_eV": null, "upper_mark_eV": -1.6}, "Cl 3p": {"electrons_per_atom": 5.6, "centre_eV": -1.8, "lower_mark_eV": -3.0, "upper_mark_eV": -1.0}}, "states_at_the_fermi_level_per_eV_per_atom": 0.5, "mean_states_per_eV_per_atom_in_ranges_from_the_fermi_level": {"−1.5 to 0 eV": 0.72, "−0.3 to 0 eV": 0.56, "0 to 0.3 eV": 0.19, "0 to 1.5 eV": 0.048}, "shares_at_the_fermi_level_percent": {"Cl 3p": 62, "Tl 6s": 35, "Tl 6p": 1, "the rest": 2}, "states_at_the_fermi_level_per_eV_per_atom_of_its_element": {"Tl 6s": 0.87, "Tl 6p": 0.031, "Cl 3p": 0.58}}, "ground_state": {"method": "r²SCAN+rVV10", "program": "our DFT code", "energy_above_hull_meV_per_atom": 87, "magnetic_order": "none"}, "notes_on_the_results": {"notes": ["Part of Tl 6p lies far down, among the s bands, which pull its lower mark down to −14.3 eV, and can pull its centre too, which comes out at −4.80 eV, so neither is given as a value.", "Within 1.5 eV of the Fermi level the density of states, per eV and atom and averaged over about 0.1 eV, is highest (2.31) at −1.45 eV. It stays above half of that from −2.18 to −1.12 eV, which reaches beyond those 1.5 eV. Within 1.5 eV of the Fermi level it is lowest (0.000) at the upper end of that range."]}, "run_times": {"this_property": ["Our DFT code, r²SCAN+rVV10 single point with density of states (15 atoms, 150 k-points, 891-point k-mesh for the density of states, spin-polarised): 2.3 min on 16 vCPUs (AMD EPYC)."]}}